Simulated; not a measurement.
{"formula": "Lu4Hf3O12", "space_group": "P-1", "property": "point defect", "of": {"defect": "Zr on Lu's site", "site": ["Lu", "2i", 0.3882, 0.6986, 0.8662]}, "method": {"name": "r²SCAN supercell at one k-point, searched from several starting structures in PBEsol, corrected for its size, and set against HSE06's band edges", "program": "VASP 6.6.1, with our DFT code for the band edges and the permittivity, and pydefect 0.10.1 for the correction"}, "notes": ["Where Zr has a partly filled d or f shell, its levels are less sure, since r²SCAN misplaces such a shell.", "The remaining notes are on the crystal's structure and ground state.", "The gap in r²SCAN is typically 20 to 30% too narrow, by our tests.", "With spin–orbit coupling a gap in r²SCAN is usually too narrow, so it needn't be nearer the real one than the gap without."], "caution": "Some of these results are doubtful; see the notes after them.", "structure": {"cell": {"a": 6.237, "b": 6.259, "c": 6.438, "alpha": 99.86, "beta": 98.75, "gamma": 99.48}, "sites": [["Lu", "2i", 0.3063, 0.1349, 0.6112], ["Lu", "2i", 0.3882, 0.6986, 0.8662], ["Hf", "1a", 0, 0, 0], ["Hf", "2i", 0.1509, 0.6039, 0.3291], ["O", "2i", 0.0284, 0.6771, 0.8864], ["O", "2i", 0.0822, 0.9185, 0.3075], ["O", "2i", 0.1721, 0.4267, 0.5736], ["O", "2i", 0.3157, 0.0699, 0.941], ["O", "2i", 0.4142, 0.5812, 0.1787], ["O", "2i", 0.4149, 0.8116, 0.5681]], "relaxed_in": "r²SCAN", "starting_structure": "a guess, made by putting other elements into another crystal's structure, and relaxing or resizing it with learned potentials"}, "values": {"host_band_gap_eV": 6.2, "stable_charges": [1, -1, -3], "further_charges_may_be_stable": true, "transition_levels": [{"charges": "+1/-1", "above_valence_band_eV": 5.24, "below_conduction_band_eV": 0.96}, {"charges": "-1/-3", "above_valence_band_eV": 5.55, "below_conduction_band_eV": 0.65}], "formation_energy_with_fermi_level_at_valence_band_top_eV": {"+1": -4.39, "0": 0.9, "-1": 6.09, "-2": 11.64, "-3": 17.18}, "formation_energy_with_fermi_level_in_mid_gap_eV": -1.29, "growth_for_these_energies": {"favours_the_defect": "most", "chemical_potentials_from_elements_at_0_K_eV": {"Zr": -0.4, "Lu": -1.63}, "in_equilibrium_with": ["solid HfO₂ from the Materials Project", "solid ZrO (structure by analogy)", "solid ZrO₂ from the Materials Project"]}, "capture_of_a_carrier": {"charge_before": -1, "captures": "hole", "zero_phonon_line_eV": 5.19, "relaxation_energy_eV": 1.63, "mean_phonon_energy_meV": 42, "huang_rhys_factor": null, "classical_barrier_to_nonradiative_capture_eV": 1.94, "emission_peak_if_radiative_eV": 3.56, "emission_width_at_300_K_eV": 0.75}}, "ground_state": {"method": "r²SCAN", "program": "our DFT code", "energy_above_hull_meV_per_atom": 0, "magnetic_order": "none"}, "notes_on_the_results": {"notes": ["Charges from +1 to −3 were calculated, in a supercell of 76 atoms whose images lie 9.5 Å apart. There, at one mean-value k-point, away from Γ, VASP relaxed 22 defect structures with PBEsol, and then, with r²SCAN, the best at each charge that the defect held. A relaxation stops, often at its first step in the second functional, once it is predicted to gain under 4 meV more in the first or 8 meV in the second, and that gain is counted. One that runs out of steps may have up to 50 meV left. The size correction (after Kumagai and Oba) uses a static permittivity of 16.2 to 19.9 by axis. Of two sites it is on the one that is lowest at a charge of +1, by 0.05 eV in PBEsol. Its other charges were started only there, and on another site its levels may differ.", "Aligned by the mean electrostatic potential, HSE06's valence-band top lies 0.82 eV below r²SCAN's, and its conduction-band bottom 0.32 eV above r²SCAN's, whose gap is 5.06 eV with the supercell's settings. These values leave out spin–orbit coupling, which narrows the ground state's gap by 0.15 eV. Unless it is said below, a deep level stays put while those edges move, so its depth changes by that edge's shift.", "The level (+1/−1) takes more than one electron at once, but there the charge 0 lies 0.05 eV higher, so near that a negative U isn't shown. The level (−1/−3) takes more than one electron at once, but there the charge −2 lies 0.01 eV higher, so near that a negative U isn't shown.", "At a charge of +1, it has 7 O at 2.09 to 2.30 Å, where Lu had 7 O at 2.18 to 2.42 Å. At a charge of −1, it has 5 O at 2.07 to 2.36 Å, where Lu had 7 O at 2.18 to 2.42 Å (of which 2 O are now 2.64 to 2.78 Å away), and lies 0.4 Å off the site. At a charge of −3, it has 6 O at 2.06 to 2.42 Å, where Lu had 7 O at 2.18 to 2.42 Å (of which 1 O is now 2.67 Å away), and lies 0.3 Å off the site.", "At a charge of −1 the defect can capture a hole from the valence-band top, which frees 5.19 eV. The atoms then move, by 8.9 amu^½ Å in mass-weighted distance, and give 1.63 eV to phonons, so the emission peaks at 3.56 eV. Of that relaxation, 0.34 eV is the correction for the cell's size, mostly for the ions' polarisation beyond it. The motion and its forces are only those within the cell. By the forces that set off that motion, the phonons' mean energy is 42 meV, and so the Huang–Rhys factor is 39. That makes the band 0.62 eV wide at half its height in the cold, and 0.75 eV at 300 K. The two states' parabolas cross 1.9 eV up, which is the classical barrier to capture without light. Any error in HSE06's gap passes into these energies. This capture is at the level (0/−1), 5.19 eV above the valence-band top and 1.01 eV below the conduction-band bottom. That isn't among the levels above, since the state at a charge of 0 misses being stable by 0.05 eV where it comes nearest. In that state, with one unpaired electron and 68% of the atoms' spin on one Zr, it has 7 O at 2.15 to 2.44 Å, where Lu had 7 O at 2.18 to 2.42 Å. Stiff modes rule the phonons' mean energy, and far softer ones the atoms' motion, so that Huang–Rhys factor can't be trusted. In our tests in GaN, this method's emission peaks were 0.15 to 0.9 eV too low.", "O₂ is taken as no richer than at 1000 K and 1 bar, and all else is at 0 K. With the Fermi level less than 4.39 eV above the valence-band top, or less than 0.47 eV below the conduction-band bottom, its energy is below zero, so it would form until it had pushed the Fermi level back.", "By this method, the last electron at a charge of −3 is bound hardly more deeply, if at all, than one that traps itself in the perfect crystal, which gains 0.60 eV with its self-interaction avoided. So it may belong or pass to the host, and that charge may not be stable. Only the nearest neighbours are listed, so longer bonds may be left out. HSE06 often makes so wide a gap too narrow, by a few tenths of an eV or, in the widest, by over 2 eV, so levels may lie further from one edge or both than is given, and one just inside the true gap may be missed. The edges' error also passes into the formation energies of charged states, and of those with a shallow or localised carrier."], "on_the_method": {"known_error": "Twenty donors' levels were 0.15 eV from measured ones on average, but the seven deeper than 0.1 eV were 0.4 off and the worst 1.4; formation energies were 0.5 eV off for Schottky and Frenkel pairs, nearly all in halides, and a like calculation of neutral oxygen vacancies was 0.8 eV off."}}, "run_times": {"this_property": ["Our DFT code, r²SCAN single point (19 atoms, 48 k-points): 23 s on 4 vCPUs (AMD EPYC).", "Our DFT code, HSE06 single point with band energies (19 atoms, 3×3×3 k-mesh, bands at 6 k-points): 2.7 min on 16 vCPUs (AMD EPYC).", "Our DFT code, r²SCAN single point with band energies (19 atoms, 100 k-points, bands at 4 k-points): 15 s on 16 vCPUs (AMD EPYC).", "Our DFT code, r²SCAN DFPT Γ-point phonons, permittivity and Born charges with their ground state (19 atoms, 48 k-points, further k-points of its own for the field's response): 81 s on 16 vCPUs (AMD EPYC).", "pydefect, finite-size charge corrections, 25 runs: 2 to 3 s each on 4 vCPUs (AMD EPYC), summing to 54 s.", "Its runs, timed or not, include those on the perfect crystal, and any on an element, but not those behind its hull of competing phases."]}}